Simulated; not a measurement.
{"formula": "KSi2BO6", "space_group": "P2_12_12_1", "property": "elastic stiffness", "method": {"name": "r²SCAN, from the stresses under strains of about 1% with the atoms relaxed, at 0 K", "program": "dft", "known_error": "In our tests of r²SCAN on semiconductors and insulators without moments, the bulk modulus was typically 6% from the measured one (167 crystals), and the shear modulus 4%, mostly too high (57)."}, "notes": ["The constants are the independent ones, in Voigt's notation, with x along a and y in the plane of a and b.", "The first three moduli are a polycrystal's, as Hill's means of Reuss's and Voigt's bounds, and they give the sound speeds and the Debye temperature. The hydrostatic bulk modulus is a single crystal's, in the limit of zero pressure. The minimum conductivity is Cahill's estimate of what vibrations alone would carry in the same solid fully disordered, at high temperature, and isn't the crystal's.", "An elastically stable crystal can still have unstable vibrations.", "The remaining notes are on the crystal's structure and ground state.", "The gap in r²SCAN is typically 20 to 30% too narrow, by our tests."], "structure": {"cell": {"a": 4.705, "b": 9.96, "c": 10.445}, "sites": [["K", "4a", 0.2004, 0.0332, 0.3112], ["Si", "4a", 0.2134, 0.3915, 0.4349], ["Si", "4a", 0.2339, 0.3016, 0.9244], ["B", "4a", 0.2101, 0.2315, 0.6572], ["O", "4a", 0.0136, 0.3043, 0.3408], ["O", "4a", 0.0245, 0.8046, 0.472], ["O", "4a", 0.0454, 0.12, 0.6035], ["O", "4a", 0.1117, 0.255, 0.7891], ["O", "4a", 0.1234, 0.5502, 0.4197], ["O", "4a", 0.1663, 0.357, 0.5851]], "relaxed_in": "r²SCAN", "starting_structure": "a measured one from the Crystallography Open Database"}, "values": {"bulk_modulus_GPa": 61.5, "shear_modulus_GPa": 52.4, "young_modulus_GPa": 122, "poisson_ratio": 0.17, "elastically_stable": true, "elastic_constants_GPa": {"C11": 128, "C12": 10.8, "C13": 25.7, "C22": 146, "C23": 26.5, "C33": 157, "C44": 42.2, "C55": 53.8, "C66": 46.4}, "density_g_per_cm3": 2.74, "hydrostatic_bulk_modulus_GPa": 61.0, "bulk_modulus_bounds_GPa": [61.0, 62.0], "shear_modulus_bounds_GPa": [51.7, 53.1], "universal_anisotropy_index": 0.15, "bulk_over_shear_modulus": 1.17, "young_moduli_along_x_y_z_GPa": [124, 141, 148], "linear_compressibilities_along_x_y_z_per_TPa": [6.45, 5.57, 4.36], "longitudinal_sound_speed_km_per_s": 6.92, "transverse_sound_speed_km_per_s": 4.37, "mean_sound_speed_km_per_s": 4.81, "debye_temperature_K": 621, "minimum_lattice_thermal_conductivity_W_per_m_K": 1.6}, "ground_state": {"method": "r²SCAN", "program": "dft", "energy_above_hull_meV_per_atom": 0, "magnetic_order": "none"}, "run_times": {"this_property": ["r²SCAN relaxation in a fixed cell for the elastic constants, 7 runs (40 atoms, 40 k-points): from 20 s (2 steps) to 41 s (5 steps) on 16 vCPUs (AMD EPYC), summing to 4.0 min."]}}